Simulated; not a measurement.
{"formula": "TlRa2Cu2CmO7", "space_group": "Pmm2", "property": "relaxed structure and formation energy", "method": {"name": "r²SCAN", "program": "dft", "known_error": "On compounds of Pa to Cm in our tests, with or without rVV10, it missed over 50 measured formation enthalpies by 0.07 to 0.08 eV per atom and 147 volumes by 2.2% on average."}, "notes": ["DFT took every step of the relaxation. No distortion of lower symmetry was looked for, except any that an order of spins or orbitals brings, so the crystal may be unstable against one.", "The values with spin–orbit coupling rest on a further run, with no atom moved and the spins started along c. All the others leave it out. With Pa to Cm we haven't tested the coupling's effect on the formation energy against measurement, and it can differ much between functionals and between programs.", "The hull is built from a list of measured and predicted phases of these elements, in the same method. Most of those were relaxed by a learned potential and then loosely by DFT, which in a few left the potential's cell as it was.", "In our tests the cohesive energies of 22 transition metals missed by 0.4 eV per atom on average, and a compound carries its elements' errors in proportion.", "In our tests the cohesive energies of Th to Cm missed by up to 1 eV per atom.", "Without spin–orbit coupling, which lowers free atoms of Tl, Pb, Bi and Po, the cohesive energy is too high.", "The density takes Cm's mass number as 247.", "A label such as O1 counts that element's sites, in the structure's order.", "Our list of phases has no other structure of this formula, so none was compared.", "Nearly all the compounds of Cm and Ra from which the hull is built are copies of like elements' compounds, so a missing competing phase is likelier than usual.", "r²SCAN binds monovalent Cu in oxides too weakly against divalent Cu and the metal, by about 0.1 eV for each Cu atom in our test against measurement. So it makes Cu₂O unstable against CuO and Cu, though the real one is stable.", "Radium and curium have no stable isotopes, so this crystal is radioactive.", "Its gap is called direct or indirect in the zone of the magnetic cell, which is twice as large as the crystal's primitive cell and folds its bands.", "r²SCAN can choose the wrong magnetic order, or give one to a crystal that really has none."], "caution": "Some of these results are doubtful; see the notes after them.", "values": {"formation_energy_eV_per_atom": -1.933, "energy_above_hull_meV_per_atom": 9, "cohesive_energy_eV_per_atom": 4.74, "band_gap_eV": 0.06, "gap_is_direct": false, "least_direct_gap_eV": 0.27, "density_g_per_cm3": 9.48, "volume_Å3_per_atom": 15.4, "magnetic_order": "antiferromagnetic", "kind_of_order_is_decided_in_this_method": true, "net_moment_μB_per_formula_unit": 0.0, "formation_energy_with_spin_orbit_eV_per_atom": -1.924, "band_gap_with_spin_orbit_eV": 0.0, "dimensions_of_bonding": 3, "is_polar": true, "nearest_neighbours_Å": {"Cu–O": 1.96, "Tl–O": 2.11, "Cm–O": 2.46, "Ra–O": 2.72}, "neighbours": {"Tl": "4 O (2 at 2.11 and 2 at 2.32 Å) [TlO₄, with angles of 95, 114 and 163°]", "Ra": "9 O at 2.72 to 3.07 Å", "Cu": "5 O (2 at 1.96, 2 at 1.97 and 1 at 2.81 Å) [CuO₄ square]", "Cm": "8 O (4 at 2.46 and 4 at 2.47 Å) [CmO₈ cube]", "O1": "2 Tl at 2.32 Å (114° apart) and 2 Ra at 2.72 Å", "O2": "1 Tl at 2.11 Å, 4 Ra (2 at 2.79 and 2 at 2.87 Å) and 1 Cu at 2.81 Å", "O3 and O4": "2 Cu at 1.96 to 1.97 Å (172° apart), 2 Cm at 2.46 to 2.47 Å and 2 Ra at 3.05 to 3.07 Å"}, "shortest_distances_of_other_pairs_Å": {"Cu–Cm": 3.21, "Cu–Cu": 3.26, "Ra–Cu": 3.55, "Tl–Ra": 3.73, "Ra–Cm": 3.85, "Tl–Tl": 3.9, "Ra–Ra": 3.9, "Cm–Cm": 3.9}, "lowest_mixture_of_other_formulas": [{"formula": "Ra2Cu3O6", "space_group": "P2/m", "share_of_atoms": 0.423, "formation_energy_eV_per_atom": -1.54, "structure_is_by_analogy": true}, {"formula": "RaCmO3", "space_group": "Imma", "share_of_atoms": 0.385, "formation_energy_eV_per_atom": -3.003, "structure_is_by_analogy": true}, {"formula": "Tl2O", "space_group": "R-3m", "share_of_atoms": 0.115, "formation_energy_eV_per_atom": -0.664, "structure_is_from": "the Materials Project"}, {"formula": "CuO", "space_group": "C2/c", "share_of_atoms": 0.077, "formation_energy_eV_per_atom": -0.771, "structure_is_from": "the Materials Project"}], "energy_above_that_mixture_meV_per_atom": 9}, "structure": {"cell": {"a": 3.901, "b": 13.059, "c": 3.93}, "sites": [["Tl", "1a", 0, 0, 0], ["Ra", "2h", 0.5, 0.2053, 0.4353], ["Cu", "2g", 0, 0.3751, 0.9358], ["Cm", "1d", 0.5, 0.5, 0.4362], ["O", "1c", 0.5, 0, 0.3196], ["O", "2g", 0, 0.1596, 0.9198], ["O", "2g", 0, 0.385, 0.4358], ["O", "2h", 0.5, 0.3856, 0.9368]], "relaxed_in": "r²SCAN", "before_relaxation": {"source": "a guess, made by putting other elements into another crystal's structure, with its cell estimated from like compounds, by learned potentials and a fit to DFT's volumes", "space_group": "Pmm2", "cell": {"a": 3.918, "b": 12.825, "c": 3.938}, "sites": [["Tl", "1a", 0, 0, 0], ["Ra", "2h", 0.5, 0.2051, 0.4355], ["Cu", "2g", 0, 0.3641, 0.9317], ["Cm", "1d", 0.5, 0.5, 0.4317], ["O", "1c", 0.5, 0, 0.32], ["O", "2g", 0, 0.1665, 0.9238], ["O", "2g", 0, 0.3802, 0.4316], ["O", "2h", 0.5, 0.3808, 0.933]]}}, "notes_on_the_results": {"notes": ["Through its 4 O, Tl shares edges with 4 Ra, and corners with 2 Tl (Tl–O–Tl 114°), 4 Ra and 2 Cu. Through its 9 O, Ra shares faces with 4 Ra, 4 Cu and 1 Cm, edges with 2 Tl, and corners with 2 Tl, 5 Ra and 4 Cm. Through its 5 O, Cu shares faces with 4 Ra, edges with 4 Cm, and corners with 1 Tl and 4 Cu (Cu–O–Cu 172°). Through its 8 O, Cm shares faces with 2 Ra, edges with 8 Cu and 4 Cm, and corners with 8 Ra.", "The formation energy is relative to hcp Tl, bcc Ra, fcc Cu, antiferromagnetic distorted double hcp Cm and O₂ molecules.", "The relaxed crystal is itself among the listed phases, one built by analogy with a form of TlBa₂NdCu₂O₇.", "With spin–orbit coupling it has no gap, as the valence and conduction bands overlap by at least 0.09 eV.", "Without a U, the gap in r²SCAN of a compound with moments on an open d shell can be several times too narrow."]}, "run_times": {"relaxation_and_ground_state": ["r²SCAN single point, 5 runs (13 atoms, spin-polarised): from 95 s (96 k-points, light settings) to 2.4 min (50 k-points) on 4 vCPUs (Intel Xeon), summing to 9.6 min.", "r²SCAN single point, 16 runs (spin-polarised): from 30 s (26 atoms, 48 k-points, light settings) to 3.7 min (26 atoms, 256 k-points) on 16 vCPUs, summing to 20 min.", "r²SCAN relaxation, 2 runs (spin-polarised): 7.2 min (26 atoms, 100 k-points, 7 steps) and 9.1 min (13 atoms, 196 k-points, 8 steps) on 16 vCPUs (Intel Xeon).", "r²SCAN single point with band energies, 3 runs (26 atoms, spin-polarised): from 4.0 min (72 k-points, bands at 10 k-points) to 9.7 min (256 k-points, bands at 182 k-points) on 16 vCPUs (Intel Xeon), summing to 18 min.", "r²SCAN+SOC single point with band energies (26 atoms, 72 k-points, bands at 10 k-points): 20 min on 16 vCPUs (Intel Xeon).", "Together these used 20 vCPU-hours."]}}